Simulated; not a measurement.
{"formula": "ZnSiO3", "space_group": "C2/c", "property": "band gap's change with temperature", "method": {"name": "the non-adiabatic theory of Allen, Heine and Cardona, with r²SCAN's electrons and harmonic phonons from displaced atoms in a supercell, and a learned potential's thermal expansion", "program": "VASP 6.6.1, with our DFT code for the Born charges, the electronic permittivity and the expansion's effect on the gap; UPET 0.3.1 for the learned potentials; phonopy 4.13.0 to test the phonons; and our own scripts for the force constants, the longest polar waves, Fröhlich's estimate and the expansion", "known_error": "In our tests on tetrahedral group IV, III–V and II–VI semiconductors, 12 slopes near 300 K were typically 12% off measurement, mostly too gentle, and 15 zero-point shifts 40% off (most against the values in Miglio et al., arXiv:2011.12765), mostly too large in size, but other crystals may err far more: in LiH the method missed nearly all of the gap's measured fall from 0 to 300 K."}, "notes": ["Each shift, and each change of the cell, is from the static crystal, whose atoms are at rest. A band edge's shift is positive upward in energy. The edges' wave vectors are the ground state's, and a real or warm crystal may order its valleys otherwise. Excitons, spin–orbit coupling and the phonons' anharmonicity are left out.", "The thermal expansion is by the quasi-harmonic approximation to first order, in the learned potential PET-OMAD, on a structure that the potential relaxed and DFT didn't. Its strains are put on the cell that is given, and DFT gives their effect on the gap.", "Such potentials' expansions are typically 10 to 20% off measurement, and sometimes far more, and they often err on which axis expands more.", "The phonons were calculated in one supercell, of 80 atoms and with one wave vector for its electrons, and interpolated to a mesh of 12×12×14, with a correction for longer polar waves.", "A broadening of the levels by 20 meV leaves the polar phonons' part of the slope unsure by about 20%, and usually too steep.", "Fröhlich's binding, αħω, is what the field of the polar phonons alone would give a carrier at its band edge, and is only for comparison. Its mass is the square of the mean of √m over directions and over the edge's bands, a polar phonon's energy from the edge.", "A band edge's k is in the reciprocal vectors of the cell that is given.", "The gap at 300 K is the ground state's gap plus the shift, so it has that gap's error.", "The remaining notes are on the crystal's structure and ground state.", "The measured crystal that matches it was made under high pressure, and may be only metastable at normal pressure.", "The gap in r²SCAN is typically 20 to 30% too narrow, by our tests."], "structure": {"cell": {"a": 9.8, "b": 9.204, "c": 5.294, "beta": 111.72}, "sites": [["Zn", "4e", 0, 0.109, 0.25], ["Zn", "4e", 0, 0.766, 0.25], ["Si", "8f", 0.1976, 0.4154, 0.2334], ["O", "8f", 0.1207, 0.2606, 0.1253], ["O", "8f", 0.1231, 0.0865, 0.644], ["O", "8f", 0.1448, 0.4735, 0.4737]], "relaxed_in": "r²SCAN", "starting_structure": "a measured one from the Crystallography Open Database"}, "values": {"slope_at_300_K_meV_per_K": -0.94, "zero_point_shift_meV": -583, "shift_at_300_K_meV": -744, "change_from_0_to_300_K_meV": -161, "band_gap_at_300_K_in_r²SCAN_eV": 3.46, "by_vibrations_at_a_fixed_lattice": {"slope_at_300_K_meV_per_K": -0.85, "zero_point_shift_meV": -564, "shift_at_300_K_meV": -708}, "by_thermal_expansion": {"slope_at_300_K_meV_per_K": -0.08, "zero_point_shift_meV": -18, "shift_at_300_K_meV": -36}, "valence_edge_at_a_fixed_lattice": {"at": "the zone-boundary point k = (0, 1, 0)", "slope_at_300_K_meV_per_K": 0.5, "zero_point_shift_meV": 371, "shift_at_300_K_meV": 456}, "conduction_edge_at_a_fixed_lattice": {"at": "Γ", "slope_at_300_K_meV_per_K": -0.35, "zero_point_shift_meV": -194, "shift_at_300_K_meV": -252}, "frohlich_coupling": {"hole": 5.4, "electron": 2.0}, "frohlich_binding_meV": {"hole": 359, "electron": 133}, "frohlich_mass_m_e": {"hole": 3.2, "electron": 0.43}, "mean_electronic_permittivity": 3.1, "mean_static_permittivity": 8.1, "mean_polar_phonon_meV": 66, "mean_phonon_meV": 57, "rms_displacement_along_one_axis_pm": {"O": {"0 K": 5.6, "300 K": 8.9}, "Si": {"0 K": 4.1, "300 K": 6.9}, "Zn": {"0 K": 4.4, "300 K": 9.0}}, "volume_change_in_a_learned_potential_percent": {"0 K": 0.72, "300 K": 1.75}, "axes_change_at_300_K_in_a_learned_potential_percent": {"a": 0.83, "b": 0.66, "c": 0.55}}, "ground_state": {"method": "r²SCAN", "program": "our DFT code", "energy_above_hull_meV_per_atom": 28, "band_gap_eV": 4.21, "magnetic_order": "none"}, "notes_on_the_results": {"notes": ["A second learned potential, PET-MAD, gives its own expansion, likewise of a structure that it relaxed, which moves the gap by −20 meV at 0 K and −36 meV at 300 K, with a slope of −0.078 meV/K.", "Halving that mesh moves the shifts at 0 and 300 K by 21 and 8 meV, and the slope by 0.07 meV/K.", "In VASP's runs for the vibrations, the gap between the wave vectors of the ground state's edges is 4.18 eV before any shift."]}, "run_times": {"this_property": ["Our DFT code, r²SCAN single point (20 atoms, 45 k-points): 14 s on 4 vCPUs (Intel Xeon Platinum 8259CL).", "Our DFT code, r²SCAN single point, 7 runs (20 atoms, 175 k-points): 7 to 11 s each on 16 vCPUs (AMD EPYC), summing to 69 s.", "Our DFT code, r²SCAN DFPT permittivity and Born charges with their ground state (20 atoms, 45 k-points, further k-points of its own for the field's response): 31 s on 4 vCPUs (Intel Xeon 6975P-C).", "The learned potential PET-OMAD, relaxation, and quasi-harmonic phonons in supercells (20-atom unit cell): 2.8 min on 16 vCPUs (AMD EPYC).", "Our DFT code, r²SCAN single point with band energies, 7 runs (20 atoms, 45 k-points): from 6 s to 10 s (both of those: bands at 59 k-points) on 16 vCPUs (AMD EPYC), summing to 56 s.", "Our DFT code, r²SCAN single point with band energies, 3 runs (20 atoms, 45 k-points, bands at 17 k-points): 10 to 11 s each on 4 vCPUs (AMD EPYC), summing to 31 s.", "The learned potential PET-MAD, relaxation, and quasi-harmonic phonons in supercells (20-atom unit cell): 2.6 min on 16 vCPUs (AMD EPYC)."]}}